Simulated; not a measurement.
{"formula": "CsPa(PO4)2", "space_group": "P-3", "property": "relaxed structure and formation energy", "method": {"name": "r²SCAN", "program": "dft", "known_error": "On compounds of Pa to Cm in our tests, with or without rVV10, it missed over 50 measured formation enthalpies by 0.07 to 0.08 eV per atom and 147 volumes by 2.2% on average. Its competing phases and elements may have used any of our builds. Put on one zero, their energies agreed within 0.13 meV per atom in nine of ten, but about one magnetic run in fifty ended in another state."}, "notes": ["The values with spin–orbit coupling rest on a further run, with no atom moved. All the others leave it out. With Pa to Cm we haven't tested the coupling's effect on the formation energy against measurement, and it can differ much between functionals and between programs.", "The hull is built from a list of measured and predicted phases of these elements, in the same method. Most of those were relaxed by a learned potential and then loosely by DFT, which in a few left the potential's cell as it was.", "In our tests the cohesive energies of Th to Cm missed by up to 1 eV per atom.", "A label such as O1 counts that element's sites, in the structure's order.", "The formation energy is relative to bcc Cs, tetragonal Pa, black P (measured enthalpies usually start from red P or else from white P, which lies higher) and O₂ molecules.", "Our list of phases has no other structure of this formula, so none was compared.", "Few compounds of Pa have been made, so a missing competing phase is likelier than usual.", "Protactinium has no stable isotope, so this crystal is radioactive.", "Where empty 5f levels set the gap, that in r²SCAN can be far narrower than a hybrid functional's, and we haven't tested it against measurement.", "With spin–orbit coupling a gap in r²SCAN is usually too narrow, so it needn't be nearer the real one than the gap without."], "values": {"formation_energy_eV_per_atom": -2.883, "energy_above_hull_meV_per_atom": 0, "cohesive_energy_eV_per_atom": 5.93, "band_gap_eV": 2.95, "gap_is_direct": true, "least_direct_gap_eV": 2.95, "density_g_per_cm3": 4.12, "volume_Å3_per_atom": 18.6, "magnetic_order": "none", "formation_energy_with_spin_orbit_eV_per_atom": -2.894, "band_gap_with_spin_orbit_eV": 2.79, "least_direct_gap_with_spin_orbit_eV": 2.79, "dimensions_of_bonding": 3, "is_polar": false, "nearest_neighbours_Å": {"P–O": 1.48, "Pa–O": 2.17, "Cs–O": 3.29}, "neighbours": {"Cs": "12 O (6 at 3.29 and 6 at 3.67 Å)", "Pa": "6 O at 2.17 Å [PaO₆ octahedron]", "P": "4 O (1 at 1.48 and 3 at 1.56 Å)", "O1": "1 P at 1.48 Å and 3 Cs at 3.29 Å", "O2": "1 P at 1.56 Å, 1 Pa at 2.17 Å and 1 Cs at 3.67 Å"}, "shortest_distances_of_other_pairs_Å": {"Cs–P": 4.04}, "lowest_mixture_of_other_formulas": [{"formula": "PaO(PO4)", "space_group": "C2/c", "share_of_atoms": 0.583, "formation_energy_eV_per_atom": -3.158, "structure_is_from": "Alexandria"}, {"formula": "CsPO3", "space_group": "P2_1/c", "share_of_atoms": 0.417, "formation_energy_eV_per_atom": -2.452, "structure_is_from": "the Materials Project"}], "energy_above_that_mixture_meV_per_atom": -19}, "structure": {"cell": {"a": 5.348, "c": 9.012}, "sites": [["Cs", "1a", 0, 0, 0], ["Pa", "1b", 0, 0, 0.5], ["P", "2d", "1/3", "2/3", 0.2893], ["O", "2d", "1/3", "2/3", 0.1253], ["O", "6g", 0.1115, 0.3677, 0.3579]], "relaxed_in": "r²SCAN", "before_relaxation": {"source": "a calculated one from the Alexandria database", "space_group": "P-3", "cell": {"a": 5.484, "c": 9.131}, "sites": [["Cs", "1a", 0, 0, 0], ["Pa", "1b", 0, 0, 0.5], ["P", "2d", "1/3", "2/3", 0.2911], ["O", "2d", "1/3", "2/3", 0.1278], ["O", "6g", 0.1412, 0.3656, 0.3595]]}}, "notes_on_the_results": {"notes": ["DFT reaches this structure both by itself and after a learned potential has taken the relaxation's first steps. No distortion of lower symmetry was looked for, except any that an order of spins or orbitals brings, so the crystal may be unstable against one.", "Through its 6 O, Pa shares corners with 6 P. Through its 4 O, P shares corners with 3 Pa. That count leaves out Cs.", "No moments survive from a start with parallel spins.", "The band gap is direct, at Γ. The conduction bands are as low at A, to within 0.01 eV."]}, "run_times": {"relaxation_and_ground_state": ["The learned potential PET-MAD, first guess at the structure, which DFT may not use (12 atoms): 12 s on 4 vCPUs (AMD EPYC).", "r²SCAN single point, 4 runs (12 atoms): from 11 s (36 k-points) to 24 s (196 k-points) on 4 vCPUs (Intel Xeon), summing to 70 s.", "r²SCAN relaxation, 2 runs (12 atoms): 24 s (36 k-points, 6 steps) and 27 s (48 k-points, 8 steps) on 4 vCPUs (Intel Xeon).", "r²SCAN single point with band energies, 2 runs (12 atoms, 48 k-points): 14 s (bands at 7 k-points) and 19 s (bands at 52 k-points) on 4 vCPUs (Intel Xeon).", "r²SCAN+SOC single point with band energies, 2 runs (12 atoms, 36 k-points): 10 s (bands at 9 k-points) and 12 s (with a search for the band edges over many further k-points) on 16 vCPUs (Intel Xeon).", "Together these used 17 vCPU-minutes."]}}